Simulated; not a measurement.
{"formula": "K2CoSiO4", "space_group": "Pca2_1", "property": "Bader charges", "method": {"name": "r²SCAN+U (U = 2.3 eV on Co), with Bader's analysis of the density", "program": "our DFT code", "known_error": "In our tests on over 100 crystals, our DFT code's and VASP's mean charges of an element differed by 0.01 e in the median, and by about 0.3 e at most, in perchlorates, where our DFT code's match a calculation with all the electrons."}, "notes": ["A Bader charge is not an oxidation state: in a salt it's usually smaller, and in an alloy it also counts how the atoms share the space.", "Our own script averages the atoms' charges, and gives any maximum of the density on a bond between two like atoms of a non-metal or metalloid to those atoms.", "The remaining notes are on the crystal's structure and ground state.", "In our tests on oxides, the gap in r²SCAN with a U missed measured ones by 0.5 eV on average, and was about as often too wide as too narrow.", "r²SCAN+U can choose the wrong magnetic order, or give one to a crystal that really has none."], "caution": "The crystal's structure or ground state is in some doubt; see the notes after the results.", "values": {"mean_charges_e": {"K": 0.85, "Co": 1.35, "Si": 3.3, "O": -1.58}, "mean_basin_volumes_Å3": {"K": 18.3, "Co": 11.4, "Si": 2.8, "O": 16.2}}, "structure": {"cell": {"a": 10.876, "b": 5.418, "c": 15.719}, "sites": [["K", "4a", 0.0151, 0.0061, 0], ["K", "4a", 0.0161, 0.504, 0.3761], ["K", "4a", 0.2341, 0.0612, 0.6242], ["K", "4a", 0.2387, 0.5565, 0.756], ["Co", "4a", 0.0096, 0.0078, 0.2494], ["Co", "4a", 0.2408, 0.5425, 0.5023], ["Si", "4a", 0.0076, 0.5094, 0.1271], ["Si", "4a", 0.2345, 0.0372, 0.8732], ["O", "4a", 0.0118, 0.784, 0.6482], ["O", "4a", 0.0269, 0.3325, 0.7129], ["O", "4a", 0.0818, 0.4175, 0.5471], ["O", "4a", 0.1044, 0.9116, 0.8428], ["O", "4a", 0.1504, 0.5728, 0.1011], ["O", "4a", 0.1773, 0.0723, 0.2899], ["O", "4a", 0.2025, 0.8552, 0.4441], ["O", "4a", 0.2045, 0.3066, 0.9152]], "relaxed_in": "r²SCAN+U (U = 2.3 eV on Co)", "starting_structure": "a calculated one from the Materials Project"}, "ground_state": {"method": "r²SCAN+U", "program": "our DFT code", "energy_above_hull_meV_per_atom": 0, "magnetic_order": "antiferromagnetic", "kind_of_order_is_decided_in_this_method": false}, "notes_on_the_results": {"notes": ["The remaining notes are on the crystal's structure and ground state.", "The magnetic order is undecided, since the lowest states are too close to rank with confidence."]}, "run_times": {"this_property": ["Our DFT code, r²SCAN+U single point with Bader charges (64 atoms, 48 k-points, spin-polarised): 6.0 min on 16 vCPUs (AMD EPYC)."]}}